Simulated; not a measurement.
{"formula": "La2Au5Al3", "space_group": "Ibam", "property": "orbital make-up of the electronic states", "method": {"name": "r²SCAN, with Löwdin's projections of the states", "program": "our DFT code", "known_error": "In our tests on 61 crystals, our DFT code and VASP agreed within 0.05 eV on a centre and 1 point on a share nine times in ten, but another choice of orbitals often changes a share by 10 to 60% of itself, and typically moves a centre by 0.1 eV, or by 0.3 for an early metal's d and 0.7 for a metal's p."}, "notes": ["Our DFT code projects the states on free atoms' orbitals, made orthogonal by Löwdin's method, and our own script averages over energy, so counts and shares are approximate.", "A shell's centre is the mean energy of the middle 80% of its filled states, over all its element's atoms, and its marks are the means around their 10% and 90% points. Its count includes its share of the bonds, so a formally empty shell has one too.", "Energies are from the Fermi level, and states are counted down to −12 eV, or −17 for La 5d and Al 3p. A shell may have gaps between its marks, so its centre is a mean and needn't be a level. Weight in a distant band can pull a mark far out, and the centre too.", "Densities of states are of both spins, and are converged to about 5%, except beside narrow peaks and in dips. Those at the Fermi level are averaged over about 0.1 eV, so beside a steep edge they take in its tail.", "The rest of the states lies in shells that aren't named, such as most elements' outer s, or in no orbital, as between the atoms. Most metals' empty p shells aren't projected on, so their neighbours' counts and shares take in part of that weight.", "The d shell of La is wide enough to take in part of the neighbours' states, so its weight in the filled states and at the Fermi level can be too high.", "The f shell of La is empty in the free atom, so its count is mixed in from other states, and its weight in the filled states and at the Fermi level depends much on the projection.", "These states are calculated without spin–orbit coupling, which would split Au 5d."], "values": {"filled_shells": {"La 5d": {"electrons_per_atom": 2.1, "centre_eV": -2.54, "lower_mark_eV": -6.6, "upper_mark_eV": -0.2}, "La 4f": {"electrons_per_atom": 0.2, "centre_eV": -2.14, "lower_mark_eV": -5.7, "upper_mark_eV": -0.2}, "Au 5d": {"electrons_per_atom": 9.6, "centre_eV": -5.13, "lower_mark_eV": -6.3, "upper_mark_eV": -3.6}, "Al 3p": {"electrons_per_atom": 2.4, "centre_eV": -3.11, "lower_mark_eV": -6.6, "upper_mark_eV": -0.3}}, "states_at_the_fermi_level_per_eV_per_atom": 0.55, "mean_states_per_eV_per_atom_in_ranges_from_the_fermi_level": {"−1.5 to 0 eV": 0.48, "−0.3 to 0 eV": 0.59, "0 to 0.3 eV": 0.58, "0 to 1.5 eV": 0.47}, "shares_at_the_fermi_level_percent": {"La 5d": 38, "Al 3p": 33, "Au 5d": 9, "La 4f": 3, "the rest": 17}, "states_at_the_fermi_level_per_eV_per_atom_of_its_element": {"La 5d": 1.03, "La 4f": 0.095, "Au 5d": 0.098, "Al 3p": 0.6}}, "structure": {"cell": {"a": 10.684, "b": 12.429, "c": 6.383}, "sites": [["La", "8j", 0.2362, 0.1314, 0], ["Au", "4a", 0, 0, 0.25], ["Au", "8g", 0, 0.2605, 0.25], ["Au", "8j", 0.1533, 0.3967, 0], ["Al", "4b", 0.5, 0, 0.25], ["Al", "8j", 0.1138, 0.8703, 0]], "relaxed_in": "r²SCAN", "starting_structure": "a calculated one from the Alexandria database"}, "ground_state": {"method": "r²SCAN", "program": "our DFT code", "energy_above_hull_meV_per_atom": 43, "magnetic_order": "none"}, "notes_on_the_results": {"notes": ["Within 1.5 eV of the Fermi level the density of states, per eV and atom and averaged over about 0.1 eV, is highest (0.64) at −0.25 eV. Within 1.5 eV of the Fermi level it is lowest (0.33) at the lower end of that range."]}, "run_times": {"this_property": ["Our DFT code, r²SCAN single point with density of states (20 atoms, 7×7×7 k-mesh, 12×12×12 k-mesh for the density of states): 2.1 min on 16 vCPUs (AMD EPYC)."]}}